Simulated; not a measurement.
{"formula": "BaSnV2O8", "space_group": "C2/m", "property": "Seebeck coefficient against doping and temperature", "of": {"carriers": "electrons"}, "method": {"name": "Boltzmann equation at a constant relaxation time, on HSE06's bands with spin–orbit coupling, as our own script fitted them to its levels and r²SCAN's", "program": "The DFT code and BoltzTraP2 26.3.1", "known_error": "In our only tests with gaps over 1 eV in r²SCAN, on three oxides and TiCoSb, whose gaps reach 2.2 eV, it fell short of all 14 measured coefficients, typically by a third."}, "notes": ["BoltzTraP2 interpolated the bands from 296 k-points that symmetry leaves distinct, and misses further points near the edges by about 1 meV.", "Each mass is that of one parabolic band with as many electrons and the same conductivity or Seebeck coefficient.", "While one sign of carrier conducts, the coefficient depends on how the relaxation time changes with energy, and not on its length. The second set of values has scattering in proportion to the density of states, which in doped crystals missed measurements by more, nearly always falling short, and sometimes had the wrong sign.", "Doping only moves the Fermi level in the static crystal's bands, which is crude at 10²¹ per cm³. Phonon drag and polarons are left out, and whether the crystal can be so doped or so heated isn't calculated.", "The remaining notes are on the crystal's structure and ground state.", "In our tests on thirteen oxides of pentavalent V, the gap in r²SCAN was from 13% narrower than the measured one to 30% wider, and more often wider."], "caution": "Some of these results are doubtful; see the notes after them.", "values": {"net_doping_per_cm3": [1e+18, 1e+19, 1e+20, 1e+21], "seebeck_coefficient_microvolt_per_K": {"300 K": [-716, -518, -320, -127], "600 K": [-768, -569, -371, -170], "900 K": [-789, -590, -392, -189]}, "seebeck_coefficient_with_scattering_by_density_of_states_microvolt_per_K": {"300 K": [-703, -505, -309, -132], "600 K": [-783, -584, -387, -193], "900 K": [-806, -608, -409, -208]}, "seebeck_coefficient_by_axis_microvolt_per_K": {"best conducting": {"300 K": [-723, -524, -326, -134], "600 K": [-774, -576, -377, -176], "900 K": [-793, -595, -396, -193]}, "second": {"300 K": [-696, -498, -299, -100], "600 K": [-742, -544, -345, -144], "900 K": [-767, -569, -370, -169]}, "third": {"300 K": [-706, -507, -310, -118], "600 K": [-763, -564, -366, -169], "900 K": [-807, -609, -411, -217]}}, "conductivity_over_relaxation_time_1e18_per_ohm_m_s": {"300 K": [0.01, 0.1, 1.0, 9.4], "600 K": [0.0091, 0.09, 0.9, 8.6], "900 K": [0.0083, 0.083, 0.82, 7.9]}, "conductivity_over_relaxation_time_by_axis_1e18_per_ohm_m_s": {"best conducting": {"300 K": [0.022, 0.22, 2.2, 22], "600 K": [0.021, 0.21, 2.1, 21], "900 K": [0.02, 0.2, 2.0, 19]}, "second": {"300 K": [0.0073, 0.073, 0.72, 6.0], "600 K": [0.0054, 0.054, 0.53, 4.7], "900 K": [0.0044, 0.044, 0.44, 3.9]}, "third": {"300 K": [0.00049, 0.0049, 0.049, 0.44], "600 K": [0.00041, 0.0041, 0.041, 0.38], "900 K": [0.00038, 0.0038, 0.038, 0.37]}}, "fermi_level_above_the_conduction_band_bottom_eV": {"300 K": [-0.16, -0.1, -0.04, 0.04], "600 K": [-0.36, -0.24, -0.12, 0.02], "900 K": [-0.58, -0.4, -0.22, -0.02]}, "conductivity_mass_in_electron_masses": {"300 K": [2.8, 2.8, 2.8, 3.0], "600 K": [3.1, 3.1, 3.1, 3.3], "900 K": [3.4, 3.4, 3.4, 3.6]}, "seebeck_mass_in_electron_masses": {"300 K": [5.6, 5.6, 5.5, 4.8], "600 K": [4.2, 4.2, 4.1, 3.7], "900 K": [3.3, 3.3, 3.2, 2.9]}, "highest_power_factor_over_relaxation_time_1e10_W_per_m_K2_s": {"300 K": 16, "600 K": 25, "900 K": 28}, "doping_at_that_power_factor_per_cm3": {"300 K": 6e+20, "600 K": 9e+20, "900 K": 1e+21}, "seebeck_coefficient_at_that_power_factor_microvolt_per_K": {"300 K": -173, "600 K": -184, "900 K": -189}, "gap_of_these_bands_eV": 4.84}, "structure": {"cell": {"a": 8.68, "b": 5.67, "c": 7.754, "beta": 93.83}, "sites": [["Ba", "2a", 0, 0, 0], ["Sn", "2c", 0, 0, 0.5], ["V", "4i", 0.3736, 0, 0.7109], ["O", "4i", 0.2324, 0, 0.55], ["O", "4i", 0.3087, 0, 0.9066], ["O", "8j", 0.0158, 0.2444, 0.3065]], "relaxed_in": "r²SCAN", "starting_structure": "a calculated one, made by putting other elements into a structure from the Materials Project or the Crystallography Open Database and relaxing it with the learned potential PET-OMat"}, "ground_state": {"method": "r²SCAN", "program": "dft", "energy_above_hull_meV_per_atom": 0, "magnetic_order": "none"}, "notes_on_the_results": {"notes": ["The bands are r²SCAN's, corrected by a fit to HSE06's own levels at 43 k-points. Near the edges the fit misses a point that is left out of it by about 2 meV, on average.", "The bands have a gap of 4.84 eV, against a gap of 3.68 eV in r²SCAN with spin–orbit coupling.", "Within 0.3 eV of their bottom, the conduction bands have minima at a point near k = (0, 0.62, 0) (2 valleys). Here k is in the reciprocal axes of the conventional cell. Valleys with a barrier of under 15 meV between them count as one.", "The values without an axis are for grains of all orientations side by side. In so low a symmetry the axes are the conductivity's principal ones, which are found anew at each doping and temperature. It can conduct under 5% as well along the third as it does at best, so the coefficient there is of little use.", "The highest power factor is sought among the dopings of 10¹⁷ to 10²¹ per cm³ that give the coefficient the carriers' own sign, and leave the Fermi level within 0.5 eV of the gap. At 900 K it is still rising at one of those limits."]}, "run_times": {"this_property": ["r²SCAN+SOC single point with band energies, 5 runs (12 atoms, 48 k-points): from 9 s (bands at 11 k-points) to 31 s (bands at 133 k-points) on 16 vCPUs (AMD EPYC), summing to 89 s.", "Gaussian-process model of a hybrid's correction to the bands, 3 runs: 2 to 3 s each on 4 vCPUs (AMD EPYC), summing to 8 s.", "HSE06+SOC single point with band energies, 2 runs (12 atoms, 24 k-points, light settings): 70 s (bands at 18 k-points) and 79 s (bands at 14 k-points) on 16 vCPUs (AMD EPYC).", "BoltzTraP2, band interpolation and Boltzmann transport (12 atoms, 13 bands, 296 irreducible k-points): 6 s on 4 vCPUs (AMD EPYC).", "BoltzTraP2, band interpolation and search for valleys (12 atoms, 13 bands, 296 irreducible k-points): 3 s on 4 vCPUs (AMD EPYC).", "Together these used 65 vCPU-minutes."]}}